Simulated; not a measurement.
{"formula": "Rb2KPuO5", "space_group": "Immm", "property": "effective masses", "method": {"name": "r²SCAN without spin–orbit coupling or phonons, as the bare bands' conductivity masses, averaged over each edge's carriers at 300 K", "program": "The DFT code and BoltzTraP2 26.3.1"}, "notes": ["A carrier's mass is the harmonic mean over directions.", "The distance to the next band is the least at one k-point, among the states within 0.1 eV of the edge.", "The moments are held in their order, which a real crystal may have lost at 300 K. Another order, even of nearly the same energy, can halve or double a heavy mass.", "Values are capped at 50 mₑ. A heavier mass is only rough, and the interpolation's noise can make it far too light.", "In reality an actinide's 5f bands are much changed by spin–orbit coupling and by correlation, which are left out, so the figures for any edge that is made of them are only a rough guide.", "The remaining notes are on the crystal's structure and ground state.", "A partly filled 5f shell has several states in r²SCAN, and a calculation can end in one that is up to 0.1 eV per atom above the lowest, with another gap and another ranking of the magnetic orders.", "r²SCAN puts the filled 5f levels of plutonium too high and the empty ones too low, so the real gap may be much wider than r²SCAN's, as it was by 1.5 to 2 eV in our tests of three dioxides.", "With spin–orbit coupling a gap in r²SCAN is usually too narrow, so it needn't be nearer the real one than the gap without.", "r²SCAN can choose the wrong magnetic order, or give one to a crystal that really has none."], "caution": "Some of these results are doubtful; see the notes after them.", "structure": {"cell": {"a": 4.304, "b": 6.187, "c": 12.968}, "sites": [["Rb", "4i", 0, 0, 0.2767], ["K", "2b", 0, 0.5, 0.5], ["Pu", "2d", 0.5, 0, 0.5], ["O", "2c", 0.5, 0.5, 0], ["O", "8l", 0, 0.2805, 0.1061]], "relaxed_in": "r²SCAN", "starting_structure": "a calculated one from the Alexandria database"}, "values": {"electron_mass_mₑ": 5.5, "electron_masses_by_direction_mₑ": {"along a": 2.0, "along b": 20, "along c": "over 50"}, "electron_density_of_states_mass_mₑ": 13, "effective_density_of_conduction_states_at_300_K_per_cm3": 1.2e+21, "distance_to_the_next_conduction_band_of_its_spin_eV": 0.0, "hole_mass_mₑ": 4.7, "hole_masses_by_direction_mₑ": {"along b": 3.7, "along c": 4.7, "along a": 6.6}, "hole_density_of_states_mass_mₑ": 6.7, "effective_density_of_valence_states_at_300_K_per_cm3": 4.3e+20, "distance_to_the_next_valence_band_of_its_spin_eV": 0.08}, "ground_state": {"method": "r²SCAN", "program": "dft", "energy_above_hull_meV_per_atom": 0, "magnetic_order": "antiferromagnetic"}, "notes_on_the_results": {"notes": ["Electrons: 2.04 mₑ along a, 19.5 along b and 1700 along c, with a harmonic mean of 5.53. Their density-of-states mass, with all bands and valleys, is 13.2 mₑ. At the edge's own wavevector, the next band of its spin lies 0.13 eV higher. Among the states within 0.1 eV of the edge, that vertical distance falls to zero.", "The gap of these bands, 1.90 eV, is well under HSE06's, 3.21, so their edges may be other states than the real ones, or have other shapes.", "The magnetic cell is twice as large as the crystal's primitive cell. That folds the bands, so the next band can be the same one, brought from another wavevector.", "The remaining notes are on the crystal's structure and ground state.", "The ground state's moments on plutonium are the spins alone, without the orbital moments that spin–orbit coupling brings. The real moments on plutonium, and their order, may be quite different, or they may vanish."], "on_the_method": {"known_error": "We have no test on magnets or on bands as narrow as its electrons' and holes', whose masses depend strongly on the functional, and whose real carriers often hop as small polarons."}}, "run_times": {"this_property": ["r²SCAN single point with band energies, 5 runs (18 atoms, 144 k-points, spin-polarised): from 29 s (bands at 1 k-point) to 92 s (bands at 320 k-points) on 16 vCPUs (AMD EPYC), summing to 5.1 min.", "BoltzTraP2, band interpolation and Boltzmann transport (18 atoms, 24 bands, 310 irreducible k-points): 11 s on 4 vCPUs (AMD EPYC).", "Together these used 83 vCPU-minutes."]}}